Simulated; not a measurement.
{"formula": "LaMnSiN", "space_group": "P4/nmm", "property": "surface energy and work function", "of": {"face": "(1 0 1)", "termination": "La, with Mn at 0.63 Å beneath it as cut"}, "method": {"name": "r²SCAN on a slab", "program": "dft", "known_error": "In our r²SCAN tests on four faces of Fe and Ni, work functions were 0.25 to 1.0 eV too low, and Fe's mean surface energy matched measurement; other magnets' are untested."}, "notes": ["The slab was started in the crystal's magnetic order, and no other was tried at the face.", "The surface stress is rough: in our test on one face of a metal, it went from 0.8 to 1.9 N/m with the mesh and the thickness.", "The moments are sizes, for each element's outermost atoms, however deep those lie. Each is within a sphere whose radius is about 0.4 of its atom's shortest bond, so a change in that bond at the face changes the value by that alone.", "The cut breaks 10.7 La–La (3.82 to 3.86 Å), 10.7 La–N (2.77 Å), 10.7 La–Si (3.14 Å), 5.3 La–Mn (3.47 Å), 5.3 Mn–Mn (2.85 Å) and 5.3 Mn–Si (2.40 Å) bonds per nm², for the two new faces together.", "The slab is bare and stoichiometric. A learned potential (PET-OMat) chose its cut and starting positions, from which r²SCAN relaxed it. A reconstruction may have been missed, and no other thickness was tried.", "The remaining notes are on the crystal's structure and ground state.", "r²SCAN can give a metal moments that are too large, or that the real one lacks, and can choose the wrong order."], "caution": "The crystal's structure or ground state is in some doubt; see the notes after the results.", "values": {"surface_energy_J_per_m2": 1.49, "work_function_eV": 2.55, "tensile_surface_stress_averaged_over_directions_N_per_m": 0.3, "outer_atoms_move_out_from_slab_middle_A": {"La": -0.19}, "moment_within_spheres_of_topmost_atoms_μB": {"Mn": 3.59}, "their_moment_within_spheres_in_the_crystal_μB": {"Mn": 2.8}}, "structure": {"origin_choice": 2, "cell": {"a": 3.852, "c": 8.732}, "sites": [["La", "2c", 0.25, 0.25, 0.3454], ["Mn", "2a", 0.75, 0.25, 0], ["Si", "2c", 0.25, 0.25, 0.8321], ["N", "2c", 0.25, 0.25, 0.6293]], "relaxed_in": "r²SCAN", "starting_structure": "a guess, made by putting other elements into another crystal's structure, and relaxing or resizing it with learned potentials", "slab": {"atoms": 32, "thickness_A": 13.9, "surface_cell": {"a": 3.89, "b": 9.62, "gamma": 90.0}}}, "ground_state": {"method": "r²SCAN", "program": "dft", "energy_above_hull_meV_per_atom": 28, "magnetic_order": "antiferromagnetic"}, "notes_on_the_results": {"notes": ["The remaining notes are on the crystal's structure and ground state.", "In its magnetic order, a distortion strains the crystal by up to 1.9% and shifts atoms by up to 0.09 Å, which is averaged out in the structure that is given.", "The ground state's bands, in r²SCAN, touch or overlap only slightly, and that functional can close a real gap."]}, "run_times": {"this_property": ["The learned potential PET-OMat, first guess at the structure, which DFT may not use (16 atoms): 7 s on 4 vCPUs (AMD EPYC).", "The learned potential PET-OMat, screening and relaxations of candidate slabs, 4 runs: from 40 s (at most 96 atoms, 1 face) to 1.9 min (at most 96 atoms, 12 faces) on 16 vCPUs, summing to 4.6 min.", "r²SCAN relaxation in a fixed cell, 3 runs (spin-polarised, cell with vacuum): from 57 s (32 atoms, 50 k-points, 5 steps) to 3.9 min (32 atoms, 40 k-points, 9 steps) on 16 vCPUs (Intel Xeon), summing to 7.6 min.", "r²SCAN single point, 6 runs (spin-polarised): from 50 s (16 atoms, 816 k-points) to 3.5 min (32 atoms, 84 k-points, cell with vacuum) on 16 vCPUs (Intel Xeon), summing to 11 min.", "Together these used 6.1 vCPU-hours.", "These runs were for 3 cuts of its faces together."]}}